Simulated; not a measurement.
{"formula": "Sr4F9", "space_group": "I4/mmm", "property": "relaxed structure and formation energy", "method": {"name": "r²SCAN", "program": "dft", "known_error": "On oxides and halides in our tests, it missed measured formation enthalpies by 0.07 eV per atom and volumes by 1% on average. Its competing phases and elements may have used any of our builds. Put on one zero, their energies agreed within 0.13 meV per atom in nine of ten, but about one magnetic run in fifty ended in another state."}, "notes": ["A learned potential took the relaxation's first steps, and DFT finished it. No distortion of lower symmetry was looked for, except any that an order of spins or orbitals brings, so the crystal may be unstable against one.", "The hull is built from a list of measured and predicted phases of these elements, in the same method. Most of those were relaxed by a learned potential and then loosely by DFT, which in a few left the potential's cell as it was.", "A label such as Sr1 counts that element's sites, in the structure's order.", "The formation energy is relative to fcc Sr (ferromagnetic in r²SCAN, unlike the real metal; the moments lower that metal by about 8 meV per Sr atom) and F₂ molecules.", "Our list of phases has no other structure of this formula, so none was compared.", "Where the moments lie on non-metals, the gap in r²SCAN can be far narrower than a hybrid functional's.", "r²SCAN can choose the wrong magnetic order, or give one to a crystal that really has none."], "caution": "Some of these results are doubtful; see the notes after them.", "structure": {"cell": {"a": 5.844, "c": 11.56}, "sites": [["Sr", "4c", 0, 0.5, 0], ["Sr", "4e", 0, 0, 0.2415], ["F", "2a", 0, 0, 0], ["F", "16m", 0.2417, 0.2417, 0.3731]], "relaxed_in": "r²SCAN", "before_relaxation": {"source": "a calculated one, made by putting other elements into a structure from the Materials Project or the Crystallography Open Database and relaxing it with the learned potential PET-OMat", "space_group": "I4/mmm", "cell": {"a": 5.9, "c": 11.819}, "sites": [["Sr", "4c", 0, 0.5, 0], ["Sr", "4e", 0, 0, 0.2374], ["F", "2a", 0, 0, 0], ["F", "16m", 0.2397, 0.2397, 0.3715]]}}, "values": {"formation_energy_eV_per_atom": -3.877, "energy_above_hull_meV_per_atom": 40, "cohesive_energy_eV_per_atom": 5.04, "band_gap_eV": 0.25, "gap_is_direct": false, "least_direct_gap_eV": 0.34, "density_g_per_cm3": 4.39, "volume_Å3_per_atom": 15.18, "magnetic_order": "ferromagnetic", "kind_of_order_is_decided_in_this_method": false, "net_moment_μB_per_formula_unit": 1.0, "dimensions_of_bonding": 3, "is_polar": false, "nearest_neighbours_Å": {"Sr–F": 2.51, "F–F": 2.59}, "neighbours": {"Sr1": "10 F (8 at 2.53 and 2 at 2.92 Å)", "Sr2": "9 F (8 at 2.51 and 1 at 2.79 Å)", "F1": "8 F at 2.59 Å and 6 Sr (2 at 2.79 and 4 at 2.92 Å)", "F2": "4 Sr (2 at 2.51 and 2 at 2.53 Å)"}, "lowest_mixture_of_other_formulas": [{"formula": "SrF2", "space_group": "Fm-3m", "share_of_atoms": 0.923, "formation_energy_eV_per_atom": -4.24, "structure_is_from": "the Materials Project"}, {"formula": "F2", "space_group": "C2/c", "share_of_atoms": 0.077, "formation_energy_eV_per_atom": -0.048, "structure_is_from": "the Materials Project"}], "energy_above_that_mixture_meV_per_atom": 40}, "notes_on_the_results": {"notes": ["Opposed spins lay about as low or lower in the rougher runs, and that order may not have been relaxed in the structure by which parallel spins then gained, so the kind of order isn't decided.", "Through its 10 F, Sr1 shares faces with 8 Sr, edges with 4 Sr, and corners with 2 Sr. Through its 9 F, Sr2 shares faces with 4 Sr, edges with 8 Sr, and a corner with 1 Sr.", "A distortion to a lower symmetry strains the crystal by up to 1.7% and shifts atoms by up to 0.06 Å, which is averaged out in the structure that is given. Before that averaging, F1 has 8 F (4 at 2.50 and 4 at 2.68 Å).", "The band gap is indirect, from Γ to the zone-boundary point k = (0.5, 0.5, 0). Both edges of the gap belong to the minority spin. The least direct gap within one spin lies at a point near k = (0.29, 0.29, 0). Here k is in the reciprocal axes of the conventional cell."]}, "run_times": {"relaxation_and_ground_state": ["The learned potential PET-MAD, first guess at the structure, which DFT may not use (13 atoms): 13 s on 4 vCPUs (AMD EPYC).", "r²SCAN single point, 4 runs (13 atoms): from 10 s (147 k-points, light settings) to 14 s (147 k-points, spin-polarised, light settings) on 4 vCPUs (AMD EPYC), summing to 48 s.", "r²SCAN single point, 9 runs (spin-polarised): from 9 s (13 atoms, 432 k-points) to 24 s (26 atoms, 128 k-points) on 16 vCPUs (AMD EPYC), summing to 2.2 min.", "r²SCAN relaxation, 3 runs (spin-polarised): from 11 s (13 atoms, 200 k-points, 4 steps) to 35 s (26 atoms, 64 k-points, 11 steps) on 16 vCPUs (AMD EPYC), summing to 75 s.", "r²SCAN single point with band energies, 2 runs (13 atoms, 200 k-points, spin-polarised): 13 s (bands at 18 k-points) and 22 s (bands at 110 k-points) on 16 vCPUs (AMD EPYC).", "Together these used 69 vCPU-minutes."]}}